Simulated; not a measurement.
{"property": "hyperfine couplings of a paramagnetic defect, as ESR and ENDOR would see them", "host": "zinc-blende InP", "formula": "InP", "defect": "Ga on a site of P", "symbol": "Ga_P", "charge": 0, "spin_S": "1", "method": "Every coupling is calculated by DFT, and not measured, in the plane-wave PAW program VASP 6.6.1 (a patched build), with the tensors as in Szász, Hornos, Marsman and Gali (Phys. Rev. B 88, 075202). Each is under its method's name: the screened hybrid HSE06; DD-PBE0, an unscreened hybrid with a share of 1/ε∞ = 0.103 of exact exchange (with ε∞ from r²SCAN in our DFT code); the meta-GGA r²SCAN; or the GGA PBEsol. With less exact exchange a trapped carrier tends to spread further. The cell has 216 sites, on r²SCAN's lattice from our DFT code, with one mean-value k-point, a cutoff of 280 eV and the PAW files Ga_GW, In and P_GW. The starting structure and the spin came from an earlier search over sites, shapes and spins, in r²SCAN and HSE06 in our DFT code. HSE06 relaxed it at that spin, aiming at forces under 0.05 eV/Å. Each method was then made self-consistent at that one structure and spin, from HSE06's orbitals. To show the one k-point's error, which is probably smaller in the hybrids, PBEsol was also run on a 2×2×2 Monkhorst–Pack mesh. It leaves out the frozen core's polarisation at Ga, In and P. No quadrupole coupling is given for Ga and In, as the field gradient there depends too much on the PAW file or on spin–orbit coupling. No zero-field splitting is given, since this method can't give one for spins on heavier atoms or on separate anions. The calculation is scalar-relativistic, with no spin–orbit coupling, and so has no g shift and no orbital term. It has no vibrations either. Nuclear spins, moments and abundances are from EasySpin's table, after Stone (IAEA INDC(NDS)-0658 and 0650).", "lab_check": "For nuclei other than transition-metal guests' own, the method passed its check against 73 measured couplings of 45 centres: HSE06's median error in a coupling's size was 7%, with 65 within 30%. DD-PBE0's was 7%, r²SCAN's 10% and PBEsol's 19%. HSE06's median error in 16 measured quadrupole couplings' sizes was 8%, and 58 of 71 centres had the point group of their source's model. Signs weren't checked, and many of the measured values were read from abstracts or from others' tables. Another 8 measured centres have no finished calculation.", "known_error": "In tests in HSE06 on a few centres, the largest coupling of the atom with the most spin changed by up to 7% in a cell twice as large (5 centres, in SiC, AlN, Si₃N₄ and HfO₂), by up to 3% with a higher cutoff and finer grids (9 centres), and by under 1% when relaxed further (10). In the first two of those tests, weaker couplings changed by up to 11% and 6%. All of those were at the Γ point. For five more centres in smaller cells of InGaZnO₄, In₂O₃ and ZnO, three of them at a mean-value point, the higher cutoff and finer grids changed none by over 4%. In narrower gaps the spin reaches further, and the errors are larger: for Se⁺ in Si, in PBEsol, 512 sites on a mesh changed the nearest Si's coupling by about 20%, and a weaker one by over a factor of two. Each PAW file was tested on a few small radicals or free ions, against all-electron X2C in PySCF in the same functional, with the coupling's operator by our own code. Each isotope below has VASP's error in a for the worst test with s-like spin, and for the worst with pure p or d spin, whose a comes from polarisation alone, where there was such a test. Those errors are percentages of the all-electron HSE06 value, and a positive one lies on the side away from zero. With p or d spin, much of r²SCAN's and PBEsol's difference from HSE06 in a is this error in the core's treatment, so b and the atoms' spins compare the functionals more fairly. The field gradients weren't tested in that way. Quadrupole couplings of B, Zn, Ga, Ge and In may be somewhat off. Searching 61 defects again, with three times the random moves, found a lower state at 7 of their 183 stable charges (4%).", "definitions": "Couplings are for H = S·A·I, with the state's whole spin S, and include the sign of the isotope's magnetic moment. The isotropic part a is the contact term. The axial part b is half of the dipolar principal value of largest size, so an axial tensor has a + 2b along its axis and a − b across it. At g = 2, 28.0 MHz splits a line by 1 mT. Vzz is the electric field gradient's principal value of largest size, and η is |Vxx − Vyy|/|Vzz|. In the methods other than HSE06, b and Vzz are from the principal values whose axes lie nearest to HSE06's. An atom's spin is the net spin, in electrons, of all the space that is nearer to it than to any other atom, so a vacancy's is shared among its neighbours. The parts by angular momentum are those within its PAW sphere, which misses much of a diffuse orbital and can take in some of a neighbour's. Places are in Å from the defect's middle. They and the axes are in the Cartesian frame of the primitive cell below. A small v is a vacancy.", "notes": ["Another state, with S = 0, was relaxed too, and in HSE06 lies 0.09 eV above this one, which is too close to tell which is the ground state."], "structure_in_HSE06": {"in_words": "One Ga lies on a 4-fold site of P, with 4 In at 2.54 to 2.69 Å.", "atoms_as_element_x_y_z_spin": ["Ga 0.00 0.00 0.00 0.63", "In 1.47 -1.46 1.47 0.00", "In -1.62 -1.41 -1.62 0.18", "In 1.41 1.62 -1.62 0.18", "In -1.62 1.62 1.41 0.18"]}, "spin_on_all_atoms_by_element": {"HSE06": {"Ga": 0.63, "In": 0.65, "P": 0.72}, "DD-PBE0": {"Ga": 0.59, "In": 0.63, "P": 0.79}, "r²SCAN": {"Ga": 0.6, "In": 0.6, "P": 0.8}, "PBEsol": {"Ga": 0.52, "In": 0.6, "P": 0.87}, "PBEsol on the mesh": {"Ga": 0.53, "In": 0.63, "P": 0.85}}, "isotopes": {"⁶⁹Ga": {"I": "3/2", "γ/2π_MHz/T": 10.248, "Q_barn": 0.171, "natural_abundance_percent": 60.108, "tests_on_radicals": {"with s-like spin": {"all_electron_a_in_HSE06_MHz": 1783, "VASP's_error_percent": {"HSE06": 1, "r²SCAN": -4, "PBEsol": 1}}, "with pure p spin": {"all_electron_a_in_HSE06_MHz": -310, "VASP's_error_percent": {"HSE06": 6, "r²SCAN": 39, "PBEsol": 2}}, "VASP's_error_in_b_in_HSE06_percent": 3}}, "¹¹⁵In": {"I": "9/2", "γ/2π_MHz/T": 9.386, "Q_barn": 0.77, "natural_abundance_percent": 95.71, "tests_on_radicals": {"with s-like spin": {"all_electron_a_in_HSE06_MHz": 3007, "VASP's_error_percent": {"HSE06": -1, "r²SCAN": 1, "PBEsol": 4}}, "with pure p spin": {"all_electron_a_in_HSE06_MHz": -489, "VASP's_error_percent": {"HSE06": 8, "r²SCAN": 53, "PBEsol": 2}}, "VASP's_error_in_b_in_HSE06_percent": 2}}, "³¹P": {"I": "1/2", "γ/2π_MHz/T": 17.251, "natural_abundance_percent": 100.0, "tests_on_radicals": {"with s-like spin": {"all_electron_a_in_HSE06_MHz": 1159, "VASP's_error_percent": {"HSE06": 2, "r²SCAN": -4, "PBEsol": 3}}, "with pure p spin": {"all_electron_a_in_HSE06_MHz": 131, "VASP's_error_percent": {"HSE06": 14, "r²SCAN": -21, "PBEsol": 31}}, "VASP's_error_in_b_in_HSE06_percent": -1}}}, "about_the_shells": "No symmetry was imposed on the runs. The approximate point group has those of the crystal's operations that keep the nearby atoms within 0.07 Å (0.2 Å in a flexible network, if its bonds match), and the main spins and their couplings within 15%, in HSE06 or on a mesh if one was run. Spins and tensors are averaged over it, since the supercell and its k-point often have less symmetry than the defect. Where they split like nuclei by more than that, the group found is too low. A shell is the nuclei of one element that lie about as far from the defect's middle and whose principal values match within about 5% of the largest, by symmetry or by chance. Its values are their mean, and its place, neighbours and axis are those of one of them. Only the defect's own atoms, those with the most spin and the most strongly coupled are given, and none that lies nearly as close to the defect's image in the next cell. The values are for one frozen structure, whose spin can be gathered on fewer atoms than ESR finds. A real centre that hops or tunnels between like distortions shows their average, and one on another of the host's sites may differ.", "approximate_point_group": "C3v", "shells": [{"nucleus": "⁶⁹Ga", "count": 1, "role": "the defect's own and the one with the most spin in HSE06", "place_Å": "0.00 0.00 0.00", "neighbours": "4 In at 2.54 to 2.69 Å", "spin_on_each_atom": {"HSE06": 0.632, "DD-PBE0": 0.589, "r²SCAN": 0.6, "PBEsol": 0.524, "PBEsol on the mesh": 0.528}, "spin_in_its_sphere_in_HSE06": {"s": -0.001, "p": 0.454, "d": 0.016}, "isotropic_a_MHz": {"DD-PBE0": -68.0, "PBEsol": -21.5, "PBEsol on the mesh": -21.3}, "axial_b_MHz": {"HSE06": -44.5, "DD-PBE0": -41.5, "r²SCAN": -44.7, "PBEsol": -36.3, "PBEsol on the mesh": -33.5}, "principal_values_in_HSE06_MHz": [-179, -45.7, -45.7], "axis_of_b_in_HSE06": "0.58 -0.58 0.58"}, {"nucleus": "¹¹⁵In", "count": 3, "place_Å": "1.41 1.62 -1.62", "from_the_nearest_atom_with_the_most_spin_Å": 2.69, "neighbours": "3 P at 2.54 to 2.57 Å and 1 Ga at 2.69 Å", "spin_on_each_atom": {"HSE06": 0.183, "DD-PBE0": 0.17, "r²SCAN": 0.167, "PBEsol": 0.154, "PBEsol on the mesh": 0.154}, "spin_in_its_sphere_in_HSE06": {"s": 0.029, "p": 0.154, "d": 0.021}, "isotropic_a_MHz": {"HSE06": 283, "DD-PBE0": 266, "r²SCAN": 256, "PBEsol": 261, "PBEsol on the mesh": 259}, "axial_b_MHz": {"HSE06": 46.5, "DD-PBE0": 42.9, "r²SCAN": 44.5, "PBEsol": 37.7, "PBEsol on the mesh": 37.3}, "principal_values_in_HSE06_MHz": [376, 237, 235], "axis_of_b_in_HSE06": "-0.56 -0.59 0.59"}, {"nucleus": "¹¹⁵In", "count": 1, "place_Å": "1.47 -1.46 1.47", "from_the_nearest_atom_with_the_most_spin_Å": 2.54, "neighbours": "1 Ga at 2.54 Å and 3 P at 2.57 Å", "spin_on_each_atom": {"HSE06": 0.0, "DD-PBE0": 0.003, "r²SCAN": 0.001, "PBEsol": 0.007, "PBEsol on the mesh": 0.014}, "spin_in_its_sphere_in_HSE06": {"s": -0.01, "p": -0.012, "d": 0.012}, "isotropic_a_MHz": {"HSE06": -125, "DD-PBE0": -109, "r²SCAN": -90.4, "PBEsol on the mesh": -74.6}, "axial_b_MHz": {"PBEsol": -0.69, "PBEsol on the mesh": 1.52}, "principal_values_in_HSE06_MHz": [-129, -123, -123], "axis_of_b_in_HSE06": "0.58 -0.58 0.58"}, {"nucleus": "³¹P", "count": 6, "place_Å": "-3.01 0.05 2.90", "from_the_nearest_atom_with_the_most_spin_Å": 4.18, "neighbours": "4 In at 2.56 to 2.57 Å", "spin_on_each_atom": {"HSE06": 0.07, "DD-PBE0": 0.072, "r²SCAN": 0.074, "PBEsol": 0.073, "PBEsol on the mesh": 0.067}, "spin_in_its_sphere_in_HSE06": {"s": 0.004, "p": 0.037, "d": 0.001}, "isotropic_a_MHz": {"HSE06": 35.3, "DD-PBE0": 32.4, "r²SCAN": 41.3, "PBEsol": 32.7, "PBEsol on the mesh": 34.1}, "axial_b_MHz": {"HSE06": 12.3, "DD-PBE0": 12.5, "r²SCAN": 12.6, "PBEsol": 12.2, "PBEsol on the mesh": 11.0}, "principal_values_in_HSE06_MHz": [59.9, 23.4, 22.6], "axis_of_b_in_HSE06": "-0.68 -0.22 0.70"}, {"nucleus": "¹¹⁵In", "count": 6, "place_Å": "4.38 4.49 -1.53", "from_the_nearest_atom_with_the_most_spin_Å": 6.46, "neighbours": "4 P at 2.56 Å", "spin_on_each_atom": {"HSE06": 0.013, "DD-PBE0": 0.013, "r²SCAN": 0.013, "PBEsol": 0.014, "PBEsol on the mesh": 0.015}, "spin_in_its_sphere_in_HSE06": {"s": 0.002, "p": 0.011, "d": 0.004}, "isotropic_a_MHz": {"PBEsol": 22.0, "PBEsol on the mesh": 31.2}, "axial_b_MHz": {"HSE06": 3.75, "DD-PBE0": 3.81, "r²SCAN": 3.86, "PBEsol": 3.81, "PBEsol on the mesh": 3.65}, "principal_values_in_HSE06_MHz": [26.9, 15.9, 15.3], "axis_of_b_in_HSE06": "-0.54 -0.53 0.66"}, {"nucleus": "³¹P", "count": 3, "place_Å": "-3.07 0.09 -3.06", "from_the_nearest_atom_with_the_most_spin_Å": 4.34, "neighbours": "4 In at 2.53 to 2.56 Å", "spin_on_each_atom": {"HSE06": 0.026, "DD-PBE0": 0.027, "r²SCAN": 0.027, "PBEsol": 0.028, "PBEsol on the mesh": 0.031}, "spin_in_its_sphere_in_HSE06": {"s": 0.001, "p": 0.013, "d": 0.001}, "isotropic_a_MHz": {"HSE06": 7.5, "DD-PBE0": 7.4, "r²SCAN": 10.6, "PBEsol": 8.22, "PBEsol on the mesh": 8.82}, "axial_b_MHz": {"HSE06": 5.16, "DD-PBE0": 5.34, "r²SCAN": 5.29, "PBEsol": 5.21, "PBEsol on the mesh": 5.66}, "principal_values_in_HSE06_MHz": [17.8, 3.01, 1.67], "axis_of_b_in_HSE06": "0.71 0.02 0.71"}, {"nucleus": "¹¹⁵In", "count": 3, "place_Å": "-4.52 4.52 1.42", "from_the_nearest_atom_with_the_most_spin_Å": 6.55, "neighbours": "4 P at 2.55 to 2.56 Å", "spin_on_each_atom": {"HSE06": 0.007, "DD-PBE0": 0.007, "r²SCAN": 0.007, "PBEsol": 0.008, "PBEsol on the mesh": 0.008}, "spin_in_its_sphere_in_HSE06": {"s": 0.001, "p": 0.006, "d": 0.002}, "isotropic_a_MHz": {"HSE06": 11.3, "DD-PBE0": 11.9, "r²SCAN": 11.7, "PBEsol": 13.4, "PBEsol on the mesh": 13.7}, "axial_b_MHz": {"HSE06": 2.08, "DD-PBE0": 2.17, "r²SCAN": 2.19, "PBEsol": 2.23, "PBEsol on the mesh": 2.2}, "principal_values_in_HSE06_MHz": [15.4, 9.32, 9.08], "axis_of_b_in_HSE06": "-0.50 0.50 0.71"}, {"nucleus": "¹¹⁵In", "count": 3, "place_Å": "1.42 4.49 1.42", "from_the_nearest_atom_with_the_most_spin_Å": 4.92, "neighbours": "4 P at 2.56 Å", "spin_on_each_atom": {"HSE06": -0.002, "DD-PBE0": -0.001, "r²SCAN": -0.002, "PBEsol": -0.001, "PBEsol on the mesh": -0.001}, "spin_in_its_sphere_in_HSE06": {"s": -0.001, "p": -0.003, "d": 0.001}, "isotropic_a_MHz": {"HSE06": -12.5, "DD-PBE0": -11.7, "r²SCAN": -12.9, "PBEsol": -11.2, "PBEsol on the mesh": -10.2}, "axial_b_MHz": {"HSE06": -0.42, "DD-PBE0": -0.37, "r²SCAN": -0.56, "PBEsol": -0.32, "PBEsol on the mesh": -0.31}, "principal_values_in_HSE06_MHz": [-13.4, -12.4, -11.8], "axis_of_b_in_HSE06": "-0.71 0.00 0.71"}], "agreement_between_methods": {"about": "Each is against HSE06. The overlap is 1 − Σ|s − s′|/Σ(|s| + |s′|) over all atoms, and is 1 where their spins are the same. The counts and the mean are over the shells above that have a principal value of 5 MHz or more in HSE06, and the mean is of the changes' sizes, in the principal value whose axis lies nearest to that of HSE06's largest.", "DD-PBE0": {"overlap_of_the_atoms'_spins": 0.96, "shells_with_the_same_sign_of_a": "8 of 8", "same_strongest_shell": true, "mean_change_in_the_largest_principal_value_percent": 7}, "r²SCAN": {"overlap_of_the_atoms'_spins": 0.96, "shells_with_the_same_sign_of_a": "8 of 8", "same_strongest_shell": true, "mean_change_in_the_largest_principal_value_percent": 11}, "PBEsol": {"overlap_of_the_atoms'_spins": 0.9, "shells_with_the_same_sign_of_a": "8 of 8", "same_strongest_shell": true, "mean_change_in_the_largest_principal_value_percent": 17}}, "host_crystal": {"space_group": "F-43m", "primitive_cell_Å": ["2.9534 -2.9534 0.0000", "-2.9534 0.0000 -2.9533", "2.9534 2.9534 0.0000"], "supercell_matrix": [[-3, -6, -3], [-3, 0, 3], [-3, 0, -3]], "nearest_image_Å": 17.7}, "run_times": ["a rough start in PBEsol or PBEsol+U, an HSE06 relaxation, and the couplings in HSE06 and then in the three other methods, and in PBEsol on a mesh, in VASP (216 atoms): 8,742 s on 32 vCPUs (AMD EPYC).", "a rough start in PBEsol or PBEsol+U and an HSE06 relaxation of the other state, in VASP (216 atoms): 3,002 s on 32 vCPUs (Intel Xeon)."]}